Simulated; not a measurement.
{"formula": "GdCuS2", "space_group": "P2_1/c", "property": "lattice thermal conductivity", "of": {"temperature_K": 600}, "method": {"name": "the phonons' Boltzmann equation with three-phonon, four-phonon and isotope scattering but none by spins, and wave-like tunnelling between branches, on forces from r²SCAN", "program": "The DFT code, phono3py 4.13 and FourPhonon 1.3, with our own scripts for the force constants", "known_error": "In our tests near 300 K, some in PBEsol, crystals that were too anharmonic for this method or had imaginary modes came out at 0.3 to 4 times the measured value."}, "notes": ["The forces are those of the antiferromagnetic state that was calculated, at 0 K. Heat that the spins carry is left out, and so is their scattering of phonons. That scattering would lower the lattice's part, above all where the spins are disordered. In our test at 300 K, MnF₂, MnO and MnTe, and NiO and Fe₂O₃ with a U, came out at 0.7 to 1.4 times their measured conductivities, but Cr₂O₃ at 3.4 times.", "An element's sites are numbered in the order in which the structure lists them.", "Wavevectors q are in the reciprocal axes of the conventional cell.", "The remaining notes are on the crystal's structure and ground state.", "The gap in r²SCAN is typically 20 to 30% too narrow, by our tests.", "r²SCAN can choose the wrong magnetic order, or give one to a crystal that really has none."], "caution": "Some of these results are doubtful; see the notes after them.", "structure": {"cell": {"a": 6.417, "b": 7.047, "c": 6.761, "beta": 97.59}, "sites": [["Gd", "4e", 0.1924, 0.0505, 0.3019], ["Cu", "4e", 0.4188, 0.6579, 0.4464], ["S", "4e", 0.0789, 0.7268, 0.4975], ["S", "4e", 0.412, 0.1153, 0.7209]], "relaxed_in": "r²SCAN", "starting_structure": "a measured one from the Crystallography Open Database"}, "values": {"conductivity_W_per_m_K": null}, "ground_state": {"method": "r²SCAN", "program": "dft", "energy_above_hull_meV_per_atom": 0, "magnetic_order": "antiferromagnetic", "kind_of_order_is_decided_in_this_method": false}, "notes_on_the_results": {"notes": ["The conductivity isn't settled, since at 600 K the calculated widths of its phonons are on average 10.8% of their frequencies, and we trust this perturbation theory only up to 8%. Without four-phonon scattering, whose calculated rates are unsure once they are so high, the mean width would be 6.1%. The fitted force constants give no imaginary phonon.", "The solution itself came to 1.00 W/(m K), as a mean over directions. That and the figures below may be far off, and count as no values. In our tests, crystals that were too anharmonic mostly came out at 0.4 to 0.9 times their measured conductivities, but CuI at 4 times. The force constants were fitted to the forces in 86 randomly displaced supercells, with Born charges found by perturbation theory with PBEsol, on the crystal as relaxed in that.", "By direction, the solution came to 0.93 W/(m K) along a, 1.09 along b and 0.97 along c.", "The heat capacity is 2.15 MJ/(m³ K). In displacements as large as classical thermal motion's, the cubic forces are 29% of the harmonic ones. The strongest bonds set that figure, which says little of a loosely held atom. Over all the modes, most of which carry little heat, the phonons' widths are on average 10.8% of their frequencies, and would be 6.1% without four-phonon scattering. Four-phonon collisions make 25% of the scattering of those that carry the heat.", "Half of the heat is carried by phonons below 37 cm⁻¹, and nine tenths below 103, in a spectrum that reaches 319 and whose widest gap runs from 157 to 178. Half is carried by free paths of over 19 nm, in modes that hold 0.31% of the heat capacity. Half is carried by phonons that are faster than 2.5 km/s, and half by those that live longer than 6.9 ps. These medians follow whichever modes still carry the heat, so more scattering can raise them.", "By frequency, in steps of 25 cm⁻¹ from zero, the shares of the heat are 18, 54, 13, 4, 3, 2, 0, 0 and 1%, with 4% above 225. By branch, counted from the lowest at each wavevector, the first 6 carry 27, 31, 25, 1, 1 and 0%, and the other 42 together 15%.", "These are the 8 modes with the largest shares of the heat on this mesh of 441 wavevectors, each with its number of equivalent wavevectors, its frequency, speed and lifetime, and their joint share: branch 3 at q = (0, 1/7, 0), ×2, 34 cm⁻¹, 4.9 km/s, 15 ps, 6.0%; branch 3 at q = (1/9, 0, 0), ×2, 25 cm⁻¹, 4.3 km/s, 23 ps, 5.7%; branch 3 at q = (1/9, 1/7, 0), ×4, 43 cm⁻¹, 4.4 km/s, 7.1 ps, 3.7%; branch 1 at q = (0, 0, 1/7), ×2, 18 cm⁻¹, 2.5 km/s, 28 ps, 3.2%; branch 2 at q = (0, 1/7, 1/7), ×4, 27 cm⁻¹, 2.6 km/s, 16 ps, 3.2%; branch 2 at q = (1/9, 1/7, −1/7), ×4, 30 cm⁻¹, 2.5 km/s, 17 ps, 2.8%; branch 1 at q = (1/9, 0, 0), ×2, 14 cm⁻¹, 2.5 km/s, 33 ps, 2.7%; branch 3 at q = (1/9, 0, −1/7), ×2, 39 cm⁻¹, 4.5 km/s, 8.3 ps, 2.5%. The modes nearest Γ also stand for the longer waves that the mesh misses, so their shares, and those of the lowest frequencies, depend on the mesh. The four-phonon rates are sampled at random, so the lifetime and share of a mode that is scattered mostly that way can be far off.", "It would be 33% higher without four-phonon scattering, the same with one isotope of each element, and the same by relaxation times, which treat every collision as resisting the flow. Tunnelling between modes gives 29% of it, or 0.28 W/(m K), which is left out of the shares of the heat above. Our own correction for the longest sound waves, which phono3py's mesh samples poorly, gives 14% of the conductivity. In grains of 100 nm, whose walls scatter every phonon, it is 0.84 W/(m K), or 84% as much. That includes 0.28 W/(m K) of tunnelling, which was calculated again with the walls' scattering added to the modes' widths. Of the heat in those grains, tunnelling aside, half is carried below 41 cm⁻¹ and nine tenths below 118, and the lowest three branches carry 79%. With tunnelling, the conductivity within such a grain is 0.76 W/(m K) along a, 0.92 along b and 0.84 along c. Tunnelling isn't calculated again for the mean values without four-phonon scattering and with one isotope of each element, but is held at 0.28 W/(m K).", "By the fitted force constants, the lowest optical mode at Γ is 61 cm⁻¹, with 91% of its kinetic energy on Cu; and the lowest mode of the waves that double the cell, at q = (1/2, 0, 0), is 49 cm⁻¹, moving the atoms mostly along c, with 69% of its kinetic energy on Gd, 19% on Cu and 12% on S (11% on S1). A mode can be low because its atoms are heavy, so these shares needn't show which atom is held most loosely.", "At 600 K its phonons are strongly damped. Heat then also shifts their frequencies, which is left out, and can change the value by a third or more.", "A separate calculation of its harmonic spectrum, by frozen waves, found no imaginary mode at its own wavevectors.", "The remaining notes are on the crystal's structure and ground state.", "Learned potentials relaxed some other structures of this formula and put them higher, and DFT didn't calculate them, so one may still be lower.", "The magnetic order is undecided, since the lowest states are too close to rank with confidence.", "The gap depends on the order: in r²SCAN and on the same k-points, another state, with a net moment of 3.5 μB per formula unit, has a gap that is 0.09 eV narrower."]}, "run_times": {"this_property": ["Drawing of randomly displaced supercells: 2 s on 4 vCPUs (AMD EPYC).", "r²SCAN single point, 90 runs (spin-polarised): from 18 s (48 atoms, 2×2×2 k-mesh) to 2.1 min (80 atoms, 12 k-points) on 16 vCPUs, summing to 83 min.", "PBEsol single point (16 atoms, 36 k-points, spin-polarised): 20 s on 4 vCPUs (AMD EPYC).", "PBEsol single point (16 atoms, 150 k-points, spin-polarised): 19 s on 16 vCPUs (AMD EPYC).", "PBEsol relaxation (16 atoms, 60 k-points, spin-polarised, 6 steps): 21 s on 16 vCPUs (AMD EPYC).", "PBEsol single point with band energies, 2 runs (16 atoms, 150 k-points, spin-polarised): 26 s (bands at 67 k-points) and 35 s (bands at 146 k-points) on 16 vCPUs (AMD EPYC).", "PBEsol DFPT permittivity and Born charges with their ground state (16 atoms, 90 k-points, further k-points of its own for the field's response, spin-polarised): 4.0 min on 16 vCPUs (AMD EPYC).", "phono3py and FourPhonon, phonon Boltzmann transport with three-phonon scattering and randomly sampled four-phonon processes, after a fit of force constants to given forces (16 atoms, 441 three-phonon q-points): 5.2 min on 16 vCPUs (AMD EPYC).", "Together these used 25 vCPU-hours."]}}